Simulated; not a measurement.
{"step": "Ni(EtCp)* → Ni* + (EtCp)*", "abbreviations": {"EtCp": "ethylcyclopentadienyl, C7H9"}, "face": "NiAl(110)", "about": "Part of a network of reactions for the thermal atomic layer deposition of NiAl on itself. The slab was cut from the crystal at rev-vdW-DF2's lattice (a = 2.881 Å), and is 6.2 Å thick, with its lowest 50% of atoms held and Al and Ni outermost. In rev-vdW-DF2 it had the lowest surface energy of 8 endings of 5 low-index faces that aren't polar, each in its smallest cell, at chemical potentials midway between those of the film's equilibria with its two neighbouring solids. In rev-vdW-DF2's tests of this slab with Cl, CO and an adatom, a finer k-mesh than the energies' moved an energy of adsorption by up to 0.02 eV (1.2%), a wider cell (where the site was the same) by 0.01 eV (1.1%), and more held layers by 0.04 eV (2.9%), where the percentages are of those energies' mean size.", "method": "Plane-wave PAW DFT in our DFT code. rev-vdW-DF2 made the structures and vibrations, from starts that learned potentials proposed, and r²SCAN+rVV10, optB88-vdW and RPBE are single points on those structures. optB88-vdW is close kin to rev-vdW-DF2, so their agreement shows little, and RPBE has no dispersion, so it binds large fragments too weakly. A star marks what is adsorbed. Each fragment is alone in its cell on a clean face, where a film that grows is crowded and rough. Energies are electronic, with no zero-point energy unless they say so. The slab is Al32Ni32, with its lowest 32 atoms held, in a cell of 0.94 nm² by 25 Å, with a dipole correction. Its k-mesh is 2×2 shifted for structures and 3×3 for energies, which are extrapolated from a Gaussian smearing of 0.2 eV. Each energy had a search for lower electronic states. rev-vdW-DF2's also tested for a magnet, and the other methods have spin only where it found one. Wavenumbers are with the slab held still, so by the reduced mass the stretch of a bond to one of its atoms is too low, by up to about half where that atom is much the lighter. Reactants and products are each at their lowest found, and apart, from runs that aren't among those timed here. Atoms count as bonded within 1.22 times the sum of their covalent radii plus 0.1 Å, and hollows of different stacking aren't told apart.", "search": "The learned potential PET-MAD began 32 scans, and refined the lowest, which it also tried at 24 other places. Another learned potential climbed from 32 copies of the lowest tops. DFT tried 3 of the lowest paths, and a lower one may exist. Moves between sites and conformers are taken to be faster than the step. One calculator jumped between all these structures, which is the likely cause of any warning on its trajectory's energy.", "known_errors": ["Against 15 barriers of small molecules on Ru, Rh, Ir and NiAl, derived from measurements (three are those of functionals that match molecular beams, one of them RPBE), the mean absolute error was 0.41 eV (46% of the mean size) in rev-vdW-DF2, 0.50 (55%) in r²SCAN+rVV10, 0.35 (39%) in optB88-vdW and 0.16 (18%) in RPBE. On average rev-vdW-DF2 put the 7 from the gas 0.56 eV (77%) too low, the 5 splittings on the surface 0.29 eV (31%) too low and the 3 recombinations 0.28 eV (22%) too high. In rev-vdW-DF2, 29 differences between them of over 0.2 eV (0.87 on average) were 58% off, and 86% had the right sign. So rev-vdW-DF2 missed our pass mark (0.2 eV and 25%, with differences under 50% off and 85% right in sign). RPBE met it. Trends between faces are barely tested. No measured case had a halogen, a precursor or a large ligand, or was on Mo or a silicide.", "In all 26 whole reactions that were checked against tabulated enthalpies (of metal halides, carbonyls and RuO₄), all four methods put the way from the gaseous precursor to the film too far uphill, by a mean 1.6 to 1.9 eV a molecule (47% to 57% of the mean size). Their spread doesn't show this error, and how it's shared among the steps is unknown.", "A random 162 steps were searched again on PET-MAD alone, about three times as hard and from another seed. In rev-vdW-DF2 its top was over 0.1 eV lower (about 14% of a typical barrier) in 24, and that much higher in 11. Only 10 of the lower ones were converged saddles that lead to the products, and those were at most 0.5 eV lower.", "As a test of the program alone, VASP made r²SCAN+rVV10 single points on the same structures for 1099 steps of smaller fragments without spin. Its barriers differed from our DFT code's by a mean 0.004 eV (0.6% of their mean size), and by at most 0.03."], "outcome": "The top is a saddle that was converged on DFT's forces, with a negative curvature along its mode. DFT relaxations from its two sides gave the structures before and after it. Those could stop at 0.05 eV/Å, so either may be a shelf and no true minimum.", "top_above_the_reactants_eV": {"rev-vdW-DF2": 1.77, "r²SCAN+rVV10": 1.96, "optB88-vdW": 1.79, "RPBE": 2.1, "range": "0.33 eV, 17% of their mean size (0.19 eV without RPBE)"}, "reaction_energy_eV": {"rev-vdW-DF2": 1.46, "r²SCAN+rVV10": 1.56, "optB88-vdW": 1.55, "RPBE": 1.81, "range": "0.35 eV, 22% of their mean size (0.10 eV without RPBE)", "signs": "agree"}, "rates": {"about": "By transition-state theory, at kT/h over the highest in free energy of the top and the two sides, with no tunnelling, diffusion or count of equivalent paths. Where two fragments meet, a constant is per site, and is to be multiplied by both coverages. The adsorbate's atoms vibrate harmonically on a rigid slab, with imaginary modes and those under 50 cm⁻¹ raised to that, which understates the entropy of what is loosely bound.", "°C": [200, 300, 400], "forward": {"rev-vdW-DF2_zero_point_change_to_the_top_eV": -0.09, "rev-vdW-DF2_prefactor_over_the_top_at_300_°C_per_s": "5.4e+12", "log10_rate_constant_per_s": {"rev-vdW-DF2": [-5.3, -2.1, 0.2], "r²SCAN+rVV10": [-7.2, -3.7, -1.2], "optB88-vdW": [-5.5, -2.2, 0.0], "RPBE": [-8.8, -5.0, -2.3], "range": [3.5, 2.9, 2.5], "range_without_RPBE": [1.9, 1.6, 1.4]}}, "backward": {"rev-vdW-DF2_zero_point_change_to_the_top_eV": -0.02, "rev-vdW-DF2_prefactor_over_the_top_at_300_°C_per_s": "9.0e+12", "log10_rate_constant_per_s": {"rev-vdW-DF2": [9.9, 10.4, 10.8], "r²SCAN+rVV10": [9.0, 9.7, 10.2], "optB88-vdW": [10.6, 11.1, 11.4], "RPBE": [10.1, 10.6, 11.0], "range": [1.6, 1.4, 1.2], "range_without_RPBE": [1.6, 1.4, 1.2]}}}, "in_rev-vdW-DF2": {"apart": {"Ni(EtCp)*": "Ni to 2 Al and 2 Ni", "Ni*": "Ni to 2 Al and 2 Ni", "(EtCp)*": "C to 1 Al; C to 1 Ni (×2); C to 1 Al and 1 Ni (×2)"}, "along_the_path": {"before": {"eV_against_the_top_on_the_structures_mesh": -0.83, "parting_Ni1–C16_Å": 2.0, "bonded": "Ni to 2 Al and 2 Ni; C to 1 Al"}, "top": {"eV_against_the_top_on_the_structures_mesh": 0.0, "parting_Ni1–C16_Å": 2.95, "bonded": "Ni to 2 Al and 2 Ni; C to 1 Ni (×2)"}, "after": {"eV_against_the_top_on_the_structures_mesh": -0.2, "parting_Ni1–C16_Å": 3.67, "bonded": "Ni to 2 Al and 2 Ni; C to 1 Ni (×2); C to 1 Al and 1 Ni"}}, "at_the_top": {"bonds_to_the_slab_Å": {"Ni1–Ni(s)": [2.3, 2.32], "Ni1–Al(s)": [2.41, 2.5], "C12–Ni(s)": [2.17], "C14–Ni(s)": [2.35]}, "own_bonds_Å": {"C2–C6": 1.52, "C6–C9": 1.5, "C9–C10": 1.44, "C10–C12": 1.47, "C12–C14": 1.44, "C9–C16": 1.41, "C14–C16": 1.43}, "bader_charge_e": -1.16, "bader_charges_e": {"Ni1": -0.62, "C2": 0.03, "C6": 0.04, "C9": -0.12, "C10": -0.21, "C12": -0.18, "C14": -0.12, "C16": -0.09}, "work_function_eV": {"clean": 4.89, "with_it": 4.02}, "d_band_centre_of_the_bonded_atoms_when_clean_eV": -1.53, "largest_move_of_a_slab_atom_Å": 0.22, "wavenumbers_cm-1": "61i 48 63 91 99 125 144 147 181 192 220 249 310 415 553 567 604 681 724 757 774 792 850 892 971 974 1000 1038 1045 1057 1154 1198 1245 1277 1297 1323 1353 1361 1401 1441 1446 1452 2799 2910 2924 2982 3008 3011 3013 3072 3120", "structure_Å": "Ni1 0.00 0.00 1.44; C2 -1.66 -2.56 3.80; H3 -1.63 -1.90 4.67; H4 -1.43 -3.58 4.14; H5 -0.86 -2.25 3.10; C6 -3.02 -2.53 3.11; H7 -3.01 -3.24 2.26; H8 -3.81 -2.90 3.79; C9 -3.43 -1.17 2.62; C10 -4.74 -0.82 2.14; H11 -5.63 -1.43 2.34; C12 -4.79 0.63 1.96; H13 -5.69 1.20 2.23; C14 -3.47 1.12 2.25; H15 -3.22 2.17 2.42; C16 -2.67 0.02 2.68; H17 -1.66 0.10 3.10; Al(s) -1.51 1.17 -0.02; Al(s) 1.72 -1.16 0.05; Ni(s) -0.84 -1.38 -0.19; Ni(s) 1.06 1.33 -0.14; Ni(s) -4.07 1.17 -0.02"}}, "run_times": ["a search for a fragment's poses with the learned potential PET-MAD (81 atoms): 725 s on 16 vCPUs (AMD EPYC).", "a search for a step's saddles with the learned potential PET-MAD (81 atoms): 2,750 s on 16 vCPUs (AMD EPYC).", "rev-vdW-DF2 search for a saddle and its ends in our DFT code, with the learned potential PET-MAD choosing the steps, 2 runs (81 atoms): 596 to 721 s each on 16 vCPUs (AMD EPYC).", "rev-vdW-DF2 relaxation of a slab in our DFT code (64 atoms): 23 s on 16 vCPUs (AMD EPYC).", "rev-vdW-DF2 single point on a slab in our DFT code, with a search for lower electronic states, 3 runs (64 to 81 atoms): 12 to 166 s each on 16 vCPUs (AMD EPYC).", "r²SCAN+rVV10 single point on a slab in our DFT code, with a search for lower electronic states, 2 runs (64 to 81 atoms): 68 to 97 s each on 16 vCPUs (AMD EPYC).", "optB88-vdW single point on a slab in our DFT code, with a search for lower electronic states, 2 runs (64 to 81 atoms): 25 to 31 s each on 16 vCPUs (AMD EPYC).", "RPBE single point on a slab in our DFT code, with a search for lower electronic states, 2 runs (64 to 81 atoms): 17 to 38 s each on 16 vCPUs (AMD EPYC).", "searches for saddles and their ends with a learned potential, and not DFT (81 atoms): 25 s on one shared H100.", "rev-vdW-DF2 force constants of an adsorbate by finite differences in our DFT code, 3 runs (81 atoms): 340 to 642 s each on 16 vCPUs (AMD EPYC)."]}